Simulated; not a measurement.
{"material": "amorphous Ge₂₆Se₆₁S₁₃", "nominal_atomic_percent": {"Ge": 26.0, "S": 13.0, "Se": 61.0}, "how_its_cells_were_made": "A learned potential (a NEP) cooled 6 melts of about 100 atoms (starting temperature 1200 K) at 0.7 K/ps, under 0.3 GPa, and another, PET-MAD, annealed them. VASP, in r²SCAN+rVV10 without spin, then relaxed each glass's atoms and volume at 0 K. The melts were cooled under a load, which was chosen to bring six trial glasses near their measured densities. So fast a quench leaves more disorder than a real glass has, and the composition may really crystallise or unmix.", "cell": "Number 6 of 6. One cell's values scatter about the glass's.", "atoms_in_the_cell": {"Ge": 26, "S": 13, "Se": 61}, "structure": {"method": "A learned potential's quench, last relaxed in r²SCAN+rVV10 by our DFT code.", "cubic_cell_side_angstrom": 14.341, "positions_angstrom": {"Ge": [[1.14, 6.64, 12.71], [8.83, 8.26, 8.6], [4.34, 8.47, 13.5], [9.29, 4.59, 4.57], [9.85, 5.3, 8.31], [12.41, 7.65, 9.47], [7.56, 3.05, 11.85], [1.51, 6.6, 1.46], [0.79, 9.65, 3.31], [2.2, 12.42, 10.57], [6.8, 10.17, 0.96], [10.72, 10.98, 9.87], [10.02, 2.82, 14.21], [13.4, 1.79, 13.77], [2.13, 4.44, 4.0], [5.73, 4.3, 4.68], [13.1, 13.42, 11.12], [3.51, 7.54, 10.22], [10.71, 1.76, 3.16], [7.17, 7.51, 5.39], [2.09, 3.64, 6.87], [4.05, 10.48, 8.26], [11.06, 12.1, 4.41], [0.82, 5.07, 9.7], [11.41, 13.56, 7.76], [11.52, 9.46, 3.1]], "S": [[5.28, 7.72, 11.5], [0.03, 4.93, 11.76], [12.14, 3.58, 14.29], [11.13, 3.96, 3.48], [11.97, 11.55, 2.45], [9.17, 9.47, 10.45], [8.01, 6.26, 9.18], [9.86, 11.96, 8.04], [10.64, 10.03, 5.11], [9.72, 0.95, 5.02], [0.6, 4.79, 2.43], [1.69, 2.5, 4.99], [6.05, 5.83, 6.3]], "Se": [[5.49, 11.64, 9.76], [13.23, 1.41, 11.43], [8.32, 5.3, 12.25], [7.53, 3.69, 3.31], [1.04, 12.97, 1.93], [12.79, 0.63, 2.68], [12.83, 9.97, 9.43], [5.88, 13.5, 0.31], [2.27, 14.1, 7.27], [10.21, 9.81, 14.08], [9.44, 3.6, 6.75], [8.22, 0.55, 9.19], [9.44, 1.66, 12.25], [11.2, 6.53, 11.18], [13.49, 13.19, 8.81], [4.59, 11.31, 6.11], [4.01, 8.13, 8.0], [14.09, 7.42, 0.12], [8.56, 4.69, 0.17], [10.08, 8.34, 1.52], [11.29, 4.5, 10.02], [4.22, 4.64, 2.88], [1.6, 8.48, 11.29], [2.53, 0.21, 9.56], [9.22, 1.24, 1.44], [3.05, 5.93, 14.03], [8.99, 13.35, 4.28], [12.58, 13.37, 5.71], [4.17, 11.67, 11.7], [5.73, 8.7, 3.97], [12.44, 14.24, 0.49], [0.99, 10.96, 5.11], [4.78, 11.43, 0.7], [3.75, 0.8, 2.83], [10.55, 1.11, 8.94], [2.66, 0.81, 13.35], [7.33, 10.29, 3.29], [3.16, 5.19, 10.02], [4.28, 3.23, 7.8], [2.56, 7.98, 3.03], [1.26, 2.29, 0.24], [10.93, 12.51, 11.68], [13.34, 8.02, 3.42], [6.58, 8.0, 0.17], [9.31, 6.95, 4.47], [5.73, 2.91, 13.41], [1.79, 10.84, 8.85], [3.93, 2.16, 11.98], [2.57, 13.22, 3.71], [10.88, 7.39, 7.52], [5.92, 0.1, 2.45], [0.46, 12.19, 12.22], [14.3, 6.83, 8.32], [2.09, 5.83, 5.91], [0.42, 3.09, 8.48], [7.17, 2.61, 9.5], [7.49, 9.27, 7.0], [1.13, 10.75, 1.18], [8.59, 11.53, 0.15], [5.33, 2.32, 5.92], [4.46, 13.6, 6.61]]}}, "density": {"method": "The volume that VASP's r²SCAN+rVV10 gave after the learned potential's quench.", "known_error": "It was about 4% under the measured density in 32 chalcogenide glasses and films.", "g_per_cm3": 4.01}, "thermal_conductivity": {"method": "Calculated by the harmonic theory of Allen and Feldman, in r²SCAN+rVV10 without spin, by our plane-wave PAW DFT code. That relaxed the cell's atoms again at its volume, to 0.003 eV/Å, and found its force constants by perturbation theory, at 300 eV and Γ. They were interpolated to 4×4×4 wavevectors, with the long-ranged forces of the Born charges. A mode's diffusivity sums its couplings to the others by the heat flux, and we gave that sum's delta function a Gaussian's standard deviation of 0.43 meV, which is four spacings of the lower half of the modes. The modes have Bose–Einstein statistics, and the structure is frozen at every temperature. Anharmonicity, the long free paths of sound waves, any electrons' heat and a film's interfaces are left out.", "known_error": "It usually reads low, and it failed its check on changes. For about 35 chalcogenide glasses and films at room temperature, it gave a median of about 0.75 of the measured value, and 0.6 to 1.15 for eight in ten. Most bulk selenides read about 0.7, as did Ge₂Sb₂Te₅, the best-measured film, while one laboratory's films and two Te-rich glasses mostly read high. It followed the changes among bulk Ge–Ga–Se glasses, but among like tellurides it did worse than assuming none. Other temperatures are unchecked, and many such glasses soften or crystallise below 600 K.", "at_300_k_w_per_m_k": 0.141, "along_x_y_and_z_at_300_k_w_per_m_k": [0.138, 0.126, 0.16], "by_temperature_w_per_m_k": {"100 K": 0.125, "150 K": 0.134, "200 K": 0.138, "250 K": 0.14, "300 K": 0.141, "400 K": 0.142, "500 K": 0.143, "600 K": 0.143}}, "dielectric_response": {"method": "Perturbation theory in r²SCAN+rVV10 by our DFT code, on one shifted k-point, with the ions' part from the harmonic modes at Γ. One soft mode can dominate that part in a cell.", "known_error": "These weren't checked against measurements, and defect levels in a quenched cell's gap can inflate them. In 99 chalcogenide cells the electronic constant was a median 6% above that of a method in VASP, and the static one 9%.", "electronic_dielectric_constant": 6.26, "static_dielectric_constant": 8.47, "mean_born_charges_e": {"Ge": 2.44, "S": -1.45, "Se": -0.73}}, "run_times": ["r²SCAN+rVV10 relaxation, perturbation theory with a field and Allen–Feldman sums in our DFT code (100 atoms): 1,176 s on 16 vCPUs (AMD EPYC)."]}